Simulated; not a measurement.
{"material": "Sn(100) on Nb-ended NbB₂(0001) (aluminium diboride structure)", "family": "metal films on borides", "design": {"metal": "Sn(100)", "substrate": "NbB2(0001):Nb"}, "interface": "Sn(100) on Nb-ended NbB₂(0001) (aluminium diboride structure)", "metal_structure": "β-tin", "model": "A clean film on a clean face, at 0 K. It is strained to a common cell with at least six of its atoms to a layer, and never to a smaller one or a multiple of that, even where the two lattices match, so it usually meets the face at many different sites. The work of adhesion is the work to part them, or twice the metal's surface energy if that is less. The contact angle follows from it by the Young–Dupré equation.", "method": "r²SCAN+rVV10 with PAW at 450 eV, in the DFT code. The learned potential PET-MAD searched for the face's reconstruction and the film's placing, and DFT relaxed the lowest that it found, with the ceramic's lower half held and the film's outer layers rigid. There is no dipole correction. Each material's crystal and surface energy, and an insulator's band edges, were calculated once beforehand, and aren't among this design's timed runs.", "check_against_measurements": {"summary": "The work of adhesion was compared with published wetting, mostly read at second hand (Samsonov 1973, Passerone 2006 and 2007, and others). Nearly all is of liquid drops, whose works were divided by 0.78, the median ratio of the liquids' measured tensions to the calculated surface energies. On 18 pairs, changes were 1.21 J/m² off, against 1.36 for predicting none. All 18 were calculated to wet fully, though 13 were measured at over 90°, perhaps on oxidised faces. Each value is then twice the metal's surface energy, whatever the substrate. With one disputed pair, Cu on TiB₂, the method is no better than predicting no change. The height is unchecked. Those pairs are all on TiB₂, ZrB₂ and HfB₂, so the other borides are unchecked, as are films of Sb, Bi and compounds.", "properties": {"work of adhesion": {"bar": "missed, with an error in a change of 1.21 J/m² where at most 0.45 was allowed, and 55% of signs right where 80% were needed", "least_change_taken_as_resolved": "1.3 J/m²"}}}, "known_limit": "The work to part is the strained film's, while the metal's surface energy is the unstrained one. The contact angle, the cap on the work of adhesion and any interface energy therefore mix the two, and may be biased where the strain changes the film's area by over 5%, as it does in this cell. The size of that bias wasn't calculated.", "caution": "Some of these results are doubtful; see the notes after them.", "work_of_adhesion_J_per_m2": 1.19, "work_to_part_J_per_m2": 3.43, "work_to_part_before_sides_relax_J_per_m2": 3.72, "work_to_part_by_PET_MAD_J_per_m2": 2.78, "contact_angle_degrees": 0, "metal_surface_energy_J_per_m2": 0.59, "ceramic_surface_energy_mean_of_both_faces_J_per_m2": 3.32, "first_layer_above_highest_ceramic_atom_angstrom": 2.31, "first_layer_to_nearest_ceramic_atom": {"Sn–B": {"least_angstrom": 3.91, "mean_angstrom": 3.93}, "Sn–Nb": {"least_angstrom": 2.82, "mean_angstrom": 2.86}}, "in_the_top_angstrom_of_a_cell_of_the_bare_face": "1 Nb", "area_angstrom2": 99.9, "film_principal_strains": [0.0566, 0.021], "angle_as_laid_between_film_shortest_in_plane_bond_and_face_shortest_repeat_degrees": 14.6, "k_mesh": [4, 2, 1], "structure_relaxed_by_PET_MAD": {"cell_angstrom": [[-6.199, 0.0, 0.0], [0.0, -16.107, 0.0], [0.0, 0.0, 30.109]], "elements": ["B", "B", "B", "B", "B", "B", "B", "B", "B", "B", "B", "B", "B", "B", "B", "B", "B", "B", "B", "B", "B", "B", "B", "B", "Nb", "Nb", "Nb", "Nb", "Nb", "Nb", "Nb", "Nb", "Nb", "Nb", "Nb", "Nb", "B", "B", "B", "B", "B", "B", "B", "B", "B", "B", "B", "B", "B", "B", "B", "B", "B", "B", "B", "B", "B", "B", "B", "B", "Nb", "Nb", "Nb", "Nb", "Nb", "Nb", "Nb", "Nb", "Nb", "Nb", "Nb", "Nb", "B", "B", "B", "B", "B", "B", "B", "B", "B", "B", "B", "B", "B", "B", "B", "B", "B", "B", "B", "B", "B", "B", "B", "B", "Nb", "Nb", "Nb", "Nb", "Nb", "Nb", "Nb", "Nb", "Nb", "Nb", "Nb", "Nb", "Sn", "Sn", "Sn", "Sn", "Sn", "Sn", "Sn", "Sn", "Sn", "Sn", "Sn", "Sn", "Sn", "Sn", "Sn", "Sn", "Sn", "Sn", "Sn", "Sn", "Sn", "Sn", "Sn", "Sn", "Sn", "Sn", "Sn", "Sn", "Sn", "Sn", "Sn", "Sn", "Sn", "Sn", "Sn", "Sn", "Sn", "Sn", "Sn", "Sn"], "positions_angstrom": [[-4.65, -11.633, 5.5], [-1.55, -11.633, 5.5], [-3.1, -8.948, 5.5], [-4.65, -6.264, 5.5], [-0.0, -8.948, 5.5], [-1.55, -6.264, 5.5], [-3.1, -3.58, 5.5], [-4.65, -0.895, 5.5], [-0.0, -3.58, 5.5], [-1.55, -0.895, 5.5], [-3.1, -14.317, 5.5], [-0.0, -14.317, 5.5], [-3.1, -12.528, 5.5], [0.0, -12.528, 5.5], [-1.55, -9.843, 5.5], [-3.1, -7.159, 5.5], [-4.65, -9.843, 5.5], [0.0, -7.159, 5.5], [-1.55, -4.474, 5.5], [-3.1, -1.79, 5.5], [-4.65, -4.474, 5.5], [0.0, -1.79, 5.5], [-1.55, -15.212, 5.5], [-4.65, -15.212, 5.5], [-4.65, -13.423, 7.157], [-1.55, -13.423, 7.157], [-3.1, -10.738, 7.157], [-4.65, -8.054, 7.157], [0.0, -10.738, 7.157], [-1.55, -8.054, 7.157], [-3.1, -5.369, 7.157], [-4.65, -2.685, 7.157], [0.0, -5.369, 7.157], [-1.55, -2.685, 7.157], [-3.1, -0.0, 7.157], [0.0, -0.0, 7.157], [-4.65, -11.633, 8.788], [-1.55, -11.633, 8.788], [-3.1, -8.948, 8.788], [-4.65, -6.264, 8.788], [0.0, -8.948, 8.788], [-1.55, -6.264, 8.788], [-3.1, -3.579, 8.788], [-4.65, -0.895, 8.788], [0.0, -3.579, 8.788], [-1.55, -0.895, 8.788], [-3.1, -14.317, 8.788], [0.0, -14.317, 8.788], [-3.1, -12.527, 8.788], [0.0, -12.527, 8.788], [-1.55, -9.843, 8.788], [-3.1, -7.158, 8.788], [-4.65, -9.843, 8.788], [0.0, -7.158, 8.788], [-1.55, -4.474, 8.788], [-3.1, -1.79, 8.788], [-4.65, -4.474, 8.788], [0.0, -1.79, 8.788], [-1.55, -15.212, 8.788], [-4.65, -15.212, 8.788], [-4.648, -13.418, 10.465], [-1.549, -13.417, 10.463], [-3.096, -10.74, 10.468], [-4.646, -8.052, 10.465], [0.003, -10.74, 10.467], [-1.546, -8.049, 10.465], [-3.097, -5.363, 10.467], [-4.649, -2.684, 10.462], [0.004, -5.362, 10.467], [-1.549, -2.685, 10.464], [-3.098, 0.003, 10.458], [0.002, 0.002, 10.458], [-4.646, -11.636, 12.168], [-1.547, -11.634, 12.167], [-3.093, -8.951, 12.143], [-4.645, -6.254, 12.143], [0.004, -8.95, 12.141], [-1.542, -6.249, 12.141], [-3.104, -3.577, 12.149], [-4.648, -0.891, 12.122], [0.001, -3.577, 12.152], [-1.549, -0.894, 12.129], [-3.098, -14.315, 12.142], [-0.003, -14.317, 12.142], [-3.098, -12.525, 12.156], [-6.201, -12.524, 12.152], [-1.545, -9.846, 12.143], [-3.096, -7.151, 12.142], [-4.642, -9.851, 12.142], [-6.192, -7.148, 12.143], [-1.546, -4.467, 12.165], [-3.102, -1.787, 12.137], [-4.647, -4.466, 12.167], [-6.2, -1.79, 12.137], [-1.547, -15.211, 12.124], [-4.648, -15.21, 12.133], [-4.658, -13.431, 13.672], [-1.552, -13.448, 13.702], [-3.085, -10.726, 13.725], [-4.642, -8.062, 13.654], [-6.191, -10.72, 13.718], [-1.542, -8.036, 13.654], [-3.092, -5.378, 13.717], [-4.655, -2.649, 13.698], [-6.185, -5.373, 13.723], [-1.561, -2.678, 13.667], [-3.085, 0.002, 13.665], [-6.191, -0.007, 13.666], [-7.673, -6.362, 16.065], [-7.682, -9.624, 16.047], [-6.226, -12.652, 16.063], [-7.714, -15.616, 16.035], [-6.269, -19.374, 16.079], [-4.58, -6.445, 16.045], [-4.581, -9.698, 16.067], [-3.163, -12.739, 16.081], [-4.616, -16.396, 16.05], [-3.137, -19.487, 16.068], [-4.329, -4.578, 18.754], [-4.432, -7.832, 18.763], [-4.382, -11.11, 18.833], [-4.361, -14.301, 18.785], [-4.36, -17.526, 18.811], [-7.449, -4.924, 18.817], [-7.53, -8.196, 18.756], [-7.461, -11.511, 18.711], [-7.472, -14.65, 18.818], [-7.444, -17.848, 18.793], [-7.437, -5.987, 21.676], [-7.437, -9.208, 21.676], [-7.437, -12.43, 21.676], [-7.437, -15.651, 21.676], [-7.437, -18.872, 21.676], [-4.337, -6.792, 21.676], [-4.337, -10.014, 21.676], [-4.337, -13.235, 21.676], [-4.337, -16.456, 21.676], [-4.337, -19.678, 21.676], [-4.337, -4.376, 24.609], [-4.337, -7.598, 24.609], [-4.337, -10.819, 24.609], [-4.337, -14.04, 24.609], [-4.337, -17.262, 24.609], [-7.437, -5.182, 24.609], [-7.437, -8.403, 24.609], [-7.437, -11.624, 24.609], [-7.437, -14.846, 24.609], [-7.437, -18.067, 24.609]]}, "structure_relaxed_by_DFT": {"cell_angstrom": [[-6.199, 0.0, 0.0], [0.0, -16.107, 0.0], [0.0, 0.0, 30.109]], "elements": ["B", "B", "B", "B", "B", "B", "B", "B", "B", "B", "B", "B", "B", "B", "B", "B", "B", "B", "B", "B", "B", "B", "B", "B", "Nb", "Nb", "Nb", "Nb", "Nb", "Nb", "Nb", "Nb", "Nb", "Nb", "Nb", "Nb", "B", "B", "B", "B", "B", "B", "B", "B", "B", "B", "B", "B", "B", "B", "B", "B", "B", "B", "B", "B", "B", "B", "B", "B", "Nb", "Nb", "Nb", "Nb", "Nb", "Nb", "Nb", "Nb", "Nb", "Nb", "Nb", "Nb", "B", "B", "B", "B", "B", "B", "B", "B", "B", "B", "B", "B", "B", "B", "B", "B", "B", "B", "B", "B", "B", "B", "B", "B", "Nb", "Nb", "Nb", "Nb", "Nb", "Nb", "Nb", "Nb", "Nb", "Nb", "Nb", "Nb", "Sn", "Sn", "Sn", "Sn", "Sn", "Sn", "Sn", "Sn", "Sn", "Sn", "Sn", "Sn", "Sn", "Sn", "Sn", "Sn", "Sn", "Sn", "Sn", "Sn", "Sn", "Sn", "Sn", "Sn", "Sn", "Sn", "Sn", "Sn", "Sn", "Sn", "Sn", "Sn", "Sn", "Sn", "Sn", "Sn", "Sn", "Sn", "Sn", "Sn"], "positions_angstrom": [[-4.65, -11.633, 5.5], [-1.55, -11.633, 5.5], [-3.1, -8.948, 5.5], [-4.65, -6.264, 5.5], [-0.0, -8.948, 5.5], [-1.55, -6.264, 5.5], [-3.1, -3.58, 5.5], [-4.65, -0.895, 5.5], [-0.0, -3.58, 5.5], [-1.55, -0.895, 5.5], [-3.1, -14.317, 5.5], [-0.0, -14.317, 5.5], [-3.1, -12.528, 5.5], [0.0, -12.528, 5.5], [-1.55, -9.843, 5.5], [-3.1, -7.159, 5.5], [-4.65, -9.843, 5.5], [0.0, -7.159, 5.5], [-1.55, -4.474, 5.5], [-3.1, -1.79, 5.5], [-4.65, -4.474, 5.5], [0.0, -1.79, 5.5], [-1.55, -15.212, 5.5], [-4.65, -15.212, 5.5], [-4.65, -13.423, 7.157], [-1.55, -13.423, 7.157], [-3.1, -10.738, 7.157], [-4.65, -8.054, 7.157], [0.0, -10.738, 7.157], [-1.55, -8.054, 7.157], [-3.1, -5.369, 7.157], [-4.65, -2.685, 7.157], [0.0, -5.369, 7.157], [-1.55, -2.685, 7.157], [-3.1, -0.0, 7.157], [0.0, -0.0, 7.157], [-4.65, -11.633, 8.788], [-1.55, -11.633, 8.788], [-3.1, -8.948, 8.788], [-4.65, -6.264, 8.788], [0.0, -8.948, 8.788], [-1.55, -6.264, 8.788], [-3.1, -3.579, 8.788], [-4.65, -0.895, 8.788], [0.0, -3.579, 8.788], [-1.55, -0.895, 8.788], [-3.1, -14.317, 8.788], [0.0, -14.317, 8.788], [-3.1, -12.527, 8.788], [0.0, -12.527, 8.788], [-1.55, -9.843, 8.788], [-3.1, -7.158, 8.788], [-4.65, -9.843, 8.788], [0.0, -7.158, 8.788], [-1.55, -4.474, 8.788], [-3.1, -1.79, 8.788], [-4.65, -4.474, 8.788], [0.0, -1.79, 8.788], [-1.55, -15.212, 8.788], [-4.65, -15.212, 8.788], [-4.656, -13.421, 10.437], [-1.556, -13.421, 10.44], [-3.1, -10.74, 10.444], [-4.651, -8.054, 10.441], [-0.003, -10.739, 10.444], [-1.552, -8.052, 10.441], [-3.103, -5.367, 10.443], [-4.656, -2.685, 10.439], [-0.001, -5.366, 10.444], [-1.556, -2.685, 10.436], [-3.104, 0.002, 10.431], [-0.004, -0.001, 10.431], [-4.654, -11.633, 12.134], [-1.555, -11.636, 12.136], [-3.1, -8.955, 12.123], [-4.653, -6.256, 12.123], [-0.005, -8.95, 12.118], [-1.548, -6.247, 12.121], [-3.114, -3.578, 12.116], [-4.656, -0.892, 12.099], [-0.01, -3.575, 12.123], [-1.558, -0.894, 12.107], [-3.111, -14.316, 12.112], [-0.014, -14.322, 12.109], [-3.109, -12.53, 12.124], [-6.213, -12.527, 12.117], [-1.553, -9.848, 12.124], [-3.105, -7.154, 12.117], [-4.648, -9.858, 12.121], [-6.2, -7.149, 12.123], [-1.554, -4.472, 12.133], [-3.115, -1.783, 12.108], [-4.655, -4.469, 12.135], [-6.212, -1.789, 12.112], [-1.555, -15.213, 12.099], [-4.658, -15.212, 12.108], [-4.686, -13.418, 13.65], [-1.568, -13.448, 13.679], [-3.088, -10.742, 13.723], [-4.653, -8.074, 13.639], [-6.207, -10.726, 13.7], [-1.553, -8.029, 13.64], [-3.107, -5.377, 13.7], [-4.669, -2.655, 13.678], [-6.187, -5.362, 13.722], [-1.587, -2.687, 13.65], [-3.096, 0.012, 13.651], [-6.197, -0.011, 13.654], [-7.645, -6.329, 16.05], [-7.652, -9.583, 16.03], [-6.32, -12.624, 16.021], [-7.692, -15.654, 16.005], [-6.345, -19.241, 16.065], [-4.556, -6.515, 16.024], [-4.546, -9.756, 16.047], [-3.238, -12.908, 16.063], [-4.587, -16.537, 16.004], [-3.228, -19.591, 16.02], [-4.277, -4.42, 18.716], [-4.342, -7.695, 18.763], [-4.366, -10.998, 18.806], [-4.127, -14.19, 18.733], [-4.177, -17.422, 18.785], [-7.436, -5.032, 18.802], [-7.442, -8.335, 18.76], [-7.404, -11.627, 18.712], [-7.271, -14.73, 18.779], [-7.231, -17.954, 18.744], [-7.397, -5.999, 21.665], [-7.397, -9.22, 21.665], [-7.397, -12.441, 21.665], [-7.397, -15.663, 21.665], [-7.397, -18.884, 21.665], [-4.297, -6.804, 21.665], [-4.297, -10.026, 21.665], [-4.297, -13.247, 21.665], [-4.297, -16.468, 21.665], [-4.297, -19.689, 21.665], [-4.297, -4.388, 24.599], [-4.297, -7.609, 24.599], [-4.297, -10.831, 24.599], [-4.297, -14.052, 24.599], [-4.297, -17.273, 24.599], [-7.397, -5.194, 24.599], [-7.397, -8.415, 24.599], [-7.397, -11.636, 24.599], [-7.397, -14.857, 24.599], [-7.397, -18.079, 24.599]]}, "work_of_adhesion_is_capped": "The calculated work to part is larger than the metal's own work of cohesion, so the work of adhesion is the latter. The work to part is the interface's, and a margin of under about 0.1 J/m² doesn't settle which would break first.", "notes_on_the_results": {"warnings": ["The first layer's atoms have moved sideways against one another by 0.7 Å in rms, so that layer has turned or rearranged under the rest of the film, and the results are for that structure. In PET-MAD this placing takes 2.78 J/m² to part, against a median of 2.77 for all 16."]}, "run_times": ["search of a film's placings with PET-MAD (148 atoms): 92 s on 16 vCPUs (AMD EPYC).", "r²SCAN+rVV10 relaxation of a slab, 5 runs (40 to 148 atoms): 47 to 399 s each on 16 vCPUs (AMD EPYC, Intel Xeon)."]}